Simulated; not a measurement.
{"formula": "FeZrCl6", "space_group": "C2/c", "property": "band gap", "method": {"name": "HSE06, without phonons or spin–orbit coupling", "program": "dft", "known_error": "In our tests on 44 magnetic insulators of 3d metals, HSE06 missed the measured gap, mostly an edge of absorption, by 0.7 eV on average, and was usually too wide."}, "notes": ["HSE06's band edges were sought on its k-mesh, at points where the ground state's bands lie at or near their edges, and where its own levels pointed to a narrower gap. So a place that symmetry doesn't fix is usually taken from those bands, and is only rough.", "Excitations within a partly filled d shell can absorb light far below this gap.", "Coordinates of k are in the reciprocal axes of the conventional cell.", "The remaining notes are on the crystal's structure and ground state.", "The crystal's structure is within 0.1 Å of space group P-31c.", "r²SCAN+U+rVV10 can choose the wrong magnetic order, or give one to a crystal that really has none.", "With a U, an order of the d orbitals can distort a crystal far more than it really does."], "caution": "The crystal's structure or ground state is in some doubt; see the notes after the results.", "structure": {"cell": {"a": 6.286, "b": 10.877, "c": 11.71, "beta": 90.19}, "sites": [["Fe", "4e", 0, 0.0005, 0.25], ["Zr", "4e", 0, 0.3366, 0.25], ["Cl", "8f", 0.1466, 0.1677, 0.3698], ["Cl", "8f", 0.1738, 0.49, 0.3731], ["Cl", "8f", 0.175, 0.1577, 0.8698]], "relaxed_in": "r²SCAN+U+rVV10 (U = 2.5 eV on Fe)", "starting_structure": "a measured one from the Crystallography Open Database"}, "values": {"band_gap_eV": 3.27, "gap_type": "indirect, but nearly direct", "valence_top_at": "near k = (0.43, 0, −0.26)", "conduction_bottom_at": "near k = (0.59, 0, 0.21)", "least_direct_gap_eV": 3.29, "least_direct_gap_at": "near k = (0.55, 0, 0.13)", "sizes_of_the_largest_moments_within_atomic_spheres_μB": {"Fe": 3.61}}, "ground_state": {"method": "r²SCAN+U+rVV10", "program": "dft", "energy_above_hull_meV_per_atom": 0, "band_gap_eV": 2.74, "magnetic_order": "antiferromagnetic", "kind_of_order_is_decided_in_this_method": false}, "notes_on_the_results": {"notes": ["At their nearest, the two edges' k-points lie 0.30 Å⁻¹ apart.", "The remaining notes are on the crystal's structure and ground state.", "The crystal's relaxation began in space group P-31c with 16 atoms in the primitive cell, and didn't keep that symmetry.", "The magnetic order is undecided, since the lowest states are too close to rank with confidence.", "The gap depends on the order: in r²SCAN+U+rVV10 and on the same k-points, another state, with a net moment of 4.0 μB per formula unit, has a gap that is 0.06 eV narrower."]}, "run_times": {"this_property": ["HSE06 single point with band energies (16 atoms, 24 k-points, bands at 5 k-points, spin-polarised): 2.0 min on 16 vCPUs (AMD EPYC)."]}}